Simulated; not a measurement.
{"formula": "Ba2CrS4", "space_group": "Pnma", "property": "refractive index and optical absorption", "method": {"name": "r²SCAN+rVV10 by independent particles, moved to HSE06's gap, without excitons, local fields, phonons or spin–orbit coupling", "program": "dft", "known_error": "We have no test on magnets, and in our tests on 54 other crystals with direct gaps over 1.2 eV, it missed the refractive index measured below the gap by 3% on average."}, "notes": ["HSE06 can open a false gap in a magnetic chalcogenide, pnictide or intermetallic compound of V, Cr, Fe, Co or Ni that is really a metal, or make a real gap far too wide: in one of our tests three times the measured one.", "The onsets share the error of HSE06's gap. In our tests on 44 magnetic insulators of 3d metals, HSE06 missed the measured gap, mostly an edge of absorption, by 0.7 eV on average, and was usually too wide.", "The remaining notes are on the crystal's structure and ground state.", "Without a U, the gap in r²SCAN+rVV10 of a compound with moments on an open d shell can be several times too narrow.", "r²SCAN+rVV10 can choose the wrong magnetic order, or give one to a crystal that really has none."], "caution": "Some of these results are doubtful; see the notes after them.", "values": {"refractive_index_at_long_wavelengths": 2.51, "electronic_permittivity": 6.28, "refractive_index_at_589_nm": 2.65, "refractive_index_at_589_nm_by_polarisation": {"along a": 2.96, "along b": 2.41, "along c": 2.7}, "birefringence_at_long_wavelengths": 0.134, "birefringence_at_589_nm": 0.55, "abbe_number": null, "onset_of_direct_absorption_at_1_per_μm_eV": 1.75, "onset_above_band_gap_eV": 0.32, "onset_of_direct_absorption_at_10_per_μm_eV": 1.9, "direct_absorption_at_589_nm_per_μm": 13, "efficiency_of_an_ideal_solar_cell_0.5_μm_thick_by_direct_absorption_percent": 23.2}, "structure": {"cell": {"a": 9.053, "b": 6.699, "c": 12.032}, "sites": [["Ba", "4c", 0.0248, 0.25, 0.1696], ["Ba", "4c", 0.3641, 0.25, 0.9067], ["Cr", "4c", 0.2694, 0.25, 0.5736], ["S", "4c", 0.0074, 0.25, 0.8994], ["S", "4c", 0.1931, 0.25, 0.4026], ["S", "8d", 0.1679, 0.5074, 0.6469]], "relaxed_in": "r²SCAN+rVV10", "starting_structure": "a calculated one from the Alexandria database"}, "ground_state": {"method": "r²SCAN+rVV10", "program": "dft", "energy_above_hull_meV_per_atom": 25, "magnetic_order": "ferromagnetic", "kind_of_order_is_decided_in_this_method": false}, "notes_on_the_results": {"notes": ["Every transition is moved up by 0.96 eV, which makes the least direct gap 1.60 eV, as in HSE06. The band gap in HSE06 is 1.43 eV, and without phonons nothing is absorbed between the two.", "The transition across r²SCAN+rVV10's least direct gap, at Γ, is forbidden or nearly so: its Kane energy 2|p|²/m is under 0.01 eV. The first transition at that point whose mean Kane energy is 1 eV or more lies 1.97 eV higher.", "Some polarisation reaches 1 per μm at 1.63 eV, and at 1.76 eV all of them do, a spread of 0.13 eV. By axis, it is first reached at 1.76 eV along a, 1.76 eV along b and 1.63 eV along c.", "Up to 9 eV, the mean ε₂, smoothed by 0.1 eV, has peaks of 3.3 at 2.0 eV and 6.1 at 4.6 eV.", "Light of 589 nm lies above the direct gap, so the index there is the real part of a complex one, which we haven't tested and which can change fast with the wavelength. The mean index doesn't rise from 656 nm to 486, where it is 3.04 and 2.41, so it has no Abbe number.", "Sunlight (AM1.5G) offers 31.7 mA/cm² above the band gap of 1.43 eV, of which a film 500 nm thick on a mirror, with no reflection at its front, absorbs 22.5 by direct transitions. With only the radiative loss of a perfect absorber with that gap, a film's efficiency would be 23.2%. That is as uncertain as the absorption near the edge.", "The shift exceeds the gap that it corrects, so the strength of the absorption near the edge is uncertain. Where that absorption is strong, the index is uncertain too, even at long wavelengths. In a magnet one shift for all transitions is crude, and those within an ion's own shell, which colour many such crystals, are missing.", "The remaining notes are on the crystal's structure and ground state.", "The magnetic order is undecided, since the lowest states are too close to rank with confidence.", "The gap depends on the order: in r²SCAN+rVV10 and on the same k-points, another state, with opposed spins and no net moment, has a gap that is 0.18 eV wider."]}, "run_times": {"this_property": ["HSE06 single point with band energies (28 atoms, 12 k-points, bands at 7 k-points, spin-polarised): 59 s on 32 vCPUs (AMD EPYC).", "r²SCAN+rVV10 single point with independent-particle optics (28 atoms, 48 k-points, 12-point k-mesh for the optics, 311 bands, k·p interpolation between the k-points, spin-polarised): 2.0 min on 16 vCPUs (AMD EPYC).", "r²SCAN+rVV10 single point with independent-particle optics (28 atoms, 48 k-points, 1 k-point for the optics, 102 empty bands, spin-polarised): 89 s on 16 vCPUs (AMD EPYC).", "Together these used 87 vCPU-minutes."]}}